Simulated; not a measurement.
{"material": "amorphous Al₂Hf₂O₇ on AlGaAs₂", "family": "amorphous insulators on silicon, germanium and other cubic channels", "design": {"channel": "AlGaAs2", "host": "Hf", "guest": "Al", "share": 0.5, "nitrogen": 0}, "what": "one periodic stack of amorphous Al₂Hf₂O₇ and AlGaAs₂(001), with two interfaces", "formula": "Al50Ga24Hf26As40O103", "method": "A stack is periodic, with two abrupt interfaces on AlGaAs₂(001), and has no native oxide, interlayer, hydrogen or fixed charge. Both of the channel's faces end in Al and Ga. The insulator has just enough extra anions to take the electrons of the faces' cut bonds. The channel is an unstrained, ordered cell of eight atoms, and not a random alloy. The insulator was melted and quenched between the faces by the learned potential PET-MAD, with every mass set to 25 u, under restraints that keep the channel whole, its back bonds free of anions, the anions apart and the film unpolarised. Then r²SCAN relaxed it for up to about eight steps at one k-point, with the channel's inner planes held, and lined up the two sides by the potentials at their atoms. The insulator's edges are medians over 6 cells of the glass alone, which PET-MAD quenched and r²SCAN relaxed. They are from PBE0 with 1/ε∞ of exact exchange, in one snapshot of PET-MAD's zero-point and 300 K vibrations. The channel's edges are HSE06's at r²SCAN's lattice, with the valence edge raised as spin–orbit coupling raises r²SCAN's. The code is our DFT code, but for the channel's lattice and spin–orbit shift and the glass's ε∞, which are VASP's.", "check_against_measurements": {"summary": "This method failed its check, against internal photoemission from one group on 12 channels and photoemission from seven groups on silicon. Between channels, a change in the insulator's conduction edge over the channel's valence edge was 0.68 eV off (root mean square), where 0.5 was allowed and predicting no change gives 0.70. A change of insulator was 0.69 eV off for electrons, against 0.64, and 0.87 for holes, against 0.92. Without silica, both were about twice as far off as predicting no change. Against internal photoemission, the conduction edges of insulators other than silica lay 0.5 eV too low on silicon, on average, and 0.5 eV too high on germanium. Barriers for holes were 0.7 eV too high on average, and Al₂O₃'s and HfO₂'s on silicon 0.9 to 2.3 eV too high. Nine of the alloy channels weren't compared, SiGe among them. The channel's gap, which the barrier for electrons subtracts, is unchecked, as are the density, the permittivity and the bonds.", "properties": {}}, "caveats": ["The potential feels no long-range field, and it sets where the ions near the interface end up, and so the interface's dipole. Melting eight pairs again in r²SCAN moved their mean barriers by up to 0.7 eV, and the standard errors leave that out.", "A stack has a gap if r²SCAN gives it over 0.3 eV at its one k-point. The others are averaged in, and the mean is unsound if they are the majority.", "By our own rule, a cell is partly crystallised if its cations' strongest Bragg peak is over half a perfect crystal's. Glassy ones have 0.15 to 0.4 of it, and some lie between.", "The hybrid's gaps of these glasses can miss those of real films by about 2 eV either way. Silica's is 9.9 eV against a measured 8.9 (Afanas'ev and Stesmans, 2000)."], "this_stack": {"electron_barrier_ev": 1.532, "hole_barrier_ev": 3.375, "r2scan_gap_at_one_k_point_ev": 2.108}, "mean_of_all_stacks": {"electron_barrier_ev": 1.579, "hole_barrier_ev": 3.327, "percent_with_a_gap": 100.0}, "partly_crystallised": false, "strongest_bragg_peak_of_the_cations": 0.183, "mean_atom_of_the_channel_faces": {"bonds_to_insulator_anions": 2.062, "bonds_to_insulator_cations": 0.312, "bonds_along_the_face": 0.0, "share_with_under_four_bonds": 0.062}, "largest_force_left_ev_angstrom": 0.091, "quench_ps": 13.8, "structure_from_learned_potential": {"lattice_angstrom": [[11.347, 0.0, 0.0], [0.0, 11.347, 0.0], [0.0, 0.0, 31.053]], "sites_fractional": [["Al", 0.0129, 0.0134, 0.4616], ["Ga", 0.2328, 0.224, 0.4515], ["Al", 0.0137, 0.5171, 0.4533], ["Ga", 0.2593, 0.7571, 0.4612], ["Al", 0.5048, 0.9795, 0.4608], ["Ga", 0.7095, 0.2111, 0.4402], ["Al", 0.5297, 0.524, 0.4612], ["Ga", 0.7536, 0.7348, 0.4518], ["As", 0.1257, 0.3729, 0.4106], ["As", 0.3817, 0.1138, 0.4129], ["As", 0.1253, 0.8763, 0.4146], ["As", 0.3791, 0.6234, 0.4153], ["As", 0.617, 0.3799, 0.41], ["As", 0.8806, 0.1209, 0.4103], ["As", 0.6311, 0.8726, 0.4107], ["As", 0.8834, 0.6248, 0.4061], ["Al", 0.0002, 0.2522, 0.3648], ["Ga", 0.2499, 0.9973, 0.367], ["Al", 0.0069, 0.7563, 0.3653], ["Ga", 0.2543, 0.5008, 0.3674], ["Al", 0.4939, 0.2474, 0.3656], ["Ga", 0.7517, 0.9973, 0.3647], ["Al", 0.4986, 0.7482, 0.3668], ["Ga", 0.7505, 0.4995, 0.3646], ["As", 0.1246, 0.125, 0.3197], ["As", 0.3754, 0.375, 0.3197], ["As", 0.1246, 0.625, 0.3197], ["As", 0.3754, 0.875, 0.3197], ["As", 0.6246, 0.125, 0.3197], ["As", 0.8754, 0.375, 0.3197], ["As", 0.6246, 0.625, 0.3197], ["As", 0.8754, 0.875, 0.3197], ["Al", 0.0, 0.0, 0.2741], ["Ga", 0.25, 0.25, 0.2741], ["Al", 0.0, 0.5, 0.2741], ["Ga", 0.25, 0.75, 0.2741], ["Al", 0.5, 0.0, 0.2741], ["Ga", 0.75, 0.25, 0.2741], ["Al", 0.5, 0.5, 0.2741], ["Ga", 0.75, 0.75, 0.2741], ["As", 0.1246, 0.375, 0.2284], ["As", 0.3754, 0.125, 0.2284], ["As", 0.1246, 0.875, 0.2284], ["As", 0.3754, 0.625, 0.2284], ["As", 0.6246, 0.375, 0.2284], ["As", 0.8754, 0.125, 0.2284], ["As", 0.6246, 0.875, 0.2284], ["As", 0.8754, 0.625, 0.2284], ["Al", 0.0, 0.25, 0.1827], ["Ga", 0.25, 0.0, 0.1827], ["Al", 0.0, 0.75, 0.1827], ["Ga", 0.25, 0.5, 0.1827], ["Al", 0.5, 0.25, 0.1827], ["Ga", 0.75, 0.0, 0.1827], ["Al", 0.5, 0.75, 0.1827], ["Ga", 0.75, 0.5, 0.1827], ["As", 0.1246, 0.125, 0.137], ["As", 0.3754, 0.375, 0.137], ["As", 0.1246, 0.625, 0.137], ["As", 0.3754, 0.875, 0.137], ["As", 0.6246, 0.125, 0.137], ["As", 0.8754, 0.375, 0.137], ["As", 0.6246, 0.625, 0.137], ["As", 0.8754, 0.875, 0.137], ["Al", 0.9964, 0.0032, 0.0891], ["Ga", 0.246, 0.2541, 0.0943], ["Al", 0.9949, 0.5058, 0.0899], ["Ga", 0.2471, 0.7527, 0.0881], ["Al", 0.5022, 0.9967, 0.0912], ["Ga", 0.7495, 0.2524, 0.0884], ["Al", 0.4983, 0.5054, 0.0915], ["Ga", 0.7487, 0.7501, 0.0906], ["As", 0.1236, 0.3766, 0.0476], ["As", 0.3759, 0.1327, 0.0523], ["As", 0.1139, 0.8746, 0.0406], ["As", 0.3823, 0.6295, 0.0418], ["As", 0.6224, 0.386, 0.0454], ["As", 0.8772, 0.1311, 0.0394], ["As", 0.6209, 0.867, 0.0433], ["As", 0.8731, 0.6328, 0.0421], ["Al", 0.0206, 0.2545, 0.9945], ["Ga", 0.2321, 0.033, 0.0096], ["Al", 0.9778, 0.7606, 0.9887], ["Ga", 0.2753, 0.4725, 0.005], ["Al", 0.4879, 0.2614, 0.0041], ["Ga", 0.7616, 0.9791, 0.0005], ["Al", 0.5201, 0.7319, 0.9896], ["Ga", 0.7272, 0.5256, 0.998], ["Hf", 0.7996, 0.4023, 0.7181], ["O", 0.4957, 0.04, 0.9016], ["O", 0.5801, 0.1815, 0.9741], ["O", 0.9696, 0.3948, 0.7416], ["O", 0.3842, 0.2792, 0.7328], ["O", 0.2429, 0.497, 0.9454], ["Hf", 0.4735, 0.4911, 0.8392], ["O", 0.4068, 0.163, 0.6536], ["O", 0.5592, 0.2446, 0.8849], ["Al", 0.6758, 0.6812, 0.7315], ["O", 0.1123, 0.6206, 0.4736], ["O", 0.0277, 0.1545, 0.8922], ["O", 0.893, 0.5924, 0.618], ["O", 0.231, 0.5026, 0.7472], ["O", 0.9848, 0.3479, 0.9529], ["O", 0.4672, 0.1744, 0.5617], ["Al", 0.8838, 0.1249, 0.8824], ["Hf", 0.1617, 0.8419, 0.6785], ["O", 0.4591, 0.3212, 0.808], ["O", 0.0149, 0.1602, 0.7609], ["Hf", 0.1808, 0.8544, 0.5778], ["Hf", 0.6742, 0.5996, 0.9007], ["O", 0.6467, 0.4564, 0.854], ["Hf", 0.9323, 0.4583, 0.9078], ["O", 0.8737, 0.8606, 0.9664], ["O", 0.286, 0.165, 0.8055], ["O", 0.5311, 0.6633, 0.86], ["O", 0.6129, 0.9136, 0.8188], ["Hf", 0.9506, 0.2961, 0.7987], ["Hf", 0.4344, 0.1549, 0.8543], ["Hf", 0.2743, 0.3338, 0.7835], ["O", 0.0853, 0.5236, 0.5633], ["O", 0.8293, 0.2387, 0.6948], ["Al", 0.352, 0.4936, 0.6276], ["Hf", 0.7603, 0.0, 0.8124], ["O", 0.4359, 0.6188, 0.6156], ["Al", 0.5361, 0.9672, 0.7145], ["Al", 0.1677, 0.6212, 0.923], ["O", 0.7786, 0.4909, 0.9417], ["O", 0.7714, 0.9855, 0.6576], ["O", 0.3634, 0.8963, 0.5701], ["O", 0.1038, 0.3819, 0.8106], ["O", 0.0511, 0.9132, 0.6302], ["O", 0.5672, 0.6043, 0.6985], ["O", 0.4518, 0.8068, 0.949], ["O", 0.7108, 0.4437, 0.6554], ["Al", 0.1483, 0.166, 0.5331], ["O", 0.2468, 0.7399, 0.8978], ["O", 0.3015, 0.0182, 0.9553], ["O", 0.3887, 0.8653, 0.4748], ["Hf", 0.4936, 0.7394, 0.6621], ["O", 0.2494, 0.964, 0.6325], ["O", 0.7833, 0.7538, 0.5152], ["O", 0.3707, 0.822, 0.7834], ["Hf", 0.8587, 0.7132, 0.829], ["O", 0.2201, 0.4544, 0.6517], ["O", 0.6172, 0.3625, 0.7252], ["O", 0.5924, 0.0019, 0.5957], ["Hf", 0.0168, 0.2247, 0.6965], ["O", 0.519, 0.7011, 0.5396], ["Hf", 0.2924, 0.9907, 0.7823], ["O", 0.2382, 0.1949, 0.5851], ["O", 0.4485, 0.4688, 0.9002], ["O", 0.6217, 0.632, 0.9666], ["O", 0.123, 0.9382, 0.803], ["Al", 0.8959, 0.2227, 0.5762], ["Al", 0.9837, 0.4136, 0.5432], ["O", 0.7, 0.9916, 0.9451], ["O", 0.9556, 0.6353, 0.7858], ["Al", 0.4445, 0.8341, 0.5277], ["O", 0.7567, 0.191, 0.9028], ["Hf", 0.5399, 0.2145, 0.7532], ["Hf", 0.7047, 0.2888, 0.8484], ["O", 0.4868, 0.476, 0.5102], ["O", 0.6919, 0.6922, 0.7881], ["O", 0.9334, 0.46, 0.4947], ["Hf", 0.6153, 0.1003, 0.5404], ["Al", 0.9522, 0.6679, 0.7308], ["Al", 0.6679, 0.6567, 0.5289], ["O", 0.3095, 0.7371, 0.6986], ["O", 0.38, 0.4241, 0.578], ["O", 0.5565, 0.943, 0.5147], ["O", 0.0609, 0.6011, 0.6979], ["O", 0.9572, 0.0487, 0.6914], ["Al", 0.895, 0.8497, 0.5381], ["Al", 0.1102, 0.65, 0.5283], ["Hf", 0.3015, 0.6625, 0.7595], ["Al", 0.7892, 0.8864, 0.9179], ["O", 0.1187, 0.1185, 0.4778], ["O", 0.0058, 0.8142, 0.7173], ["Al", 0.7007, 0.9063, 0.6162], ["Hf", 0.9962, 0.9703, 0.7538], ["O", 0.8496, 0.1572, 0.8269], ["Hf", 0.4182, 0.03, 0.6146], ["Al", 0.1498, 0.5247, 0.8303], ["O", 0.469, 0.9222, 0.6652], ["Al", 0.3509, 0.2793, 0.5572], ["O", 0.7668, 0.1669, 0.5553], ["O", 0.2668, 0.2608, 0.5093], ["O", 0.4427, 0.0447, 0.7504], ["O", 0.6102, 0.1232, 0.4739], ["O", 0.1842, 0.6725, 0.8106], ["Hf", 0.3, 0.2824, 0.6759], ["Hf", 0.3657, 0.9105, 0.9113], ["Al", 0.9174, 0.9893, 0.634], ["O", 0.5887, 0.817, 0.7241], ["Hf", 0.0554, 0.5572, 0.6312], ["O", 0.13, 0.021, 0.5595], ["Hf", 0.5349, 0.7646, 0.8079], ["O", 0.243, 0.7387, 0.5262], ["O", 0.6513, 0.6161, 0.4734], ["O", 0.9858, 0.7723, 0.868], ["O", 0.8138, 0.0292, 0.7521], ["Al", 0.1395, 0.0861, 0.6149], ["O", 0.8362, 0.9085, 0.587], ["O", 0.1796, 0.959, 0.8925], ["O", 0.6626, 0.5467, 0.5704], ["O", 0.9219, 0.9503, 0.498], ["O", 0.8836, 0.8744, 0.7971], ["O", 0.3072, 0.2424, 0.8974], ["O", 0.837, 0.9775, 0.8751], ["O", 0.6263, 0.0977, 0.7117], ["O", 0.0112, 0.3963, 0.6648], ["Hf", 0.1388, 0.8206, 0.8528], ["Al", 0.5728, 0.4529, 0.6818], ["Hf", 0.1782, 0.121, 0.9169], ["O", 0.3773, 0.3494, 0.9801], ["O", 0.453, 0.6038, 0.7824], ["O", 0.1578, 0.172, 0.6623], ["O", 0.6161, 0.1543, 0.8096], ["O", 0.1693, 0.307, 0.7241], ["O", 0.3623, 0.9808, 0.8445], ["Al", 0.1069, 0.4542, 0.7133], ["O", 0.162, 0.7151, 0.6237], ["O", 0.7329, 0.7645, 0.8905], ["O", 0.126, 0.1461, 0.9788], ["Al", 0.4901, 0.5463, 0.5606], ["O", 0.8879, 0.3509, 0.8606], ["O", 0.439, 0.4083, 0.6621], ["Al", 0.3456, 0.384, 0.9256], ["O", 0.634, 0.774, 0.6296], ["O", 0.7824, 0.3448, 0.7816], ["Al", 0.7836, 0.0866, 0.7012], ["O", 0.8339, 0.5781, 0.8702], ["O", 0.0228, 0.2601, 0.5434], ["O", 0.8677, 0.3799, 0.5816], ["O", 0.186, 0.9608, 0.726], ["Al", 0.6193, 0.1251, 0.9256], ["O", 0.9684, 0.1308, 0.6139], ["O", 0.0874, 0.5371, 0.8821], ["O", 0.2954, 0.465, 0.8305], ["O", 0.0286, 0.772, 0.5487], ["O", 0.053, 0.664, 0.9563], ["Al", 0.7778, 0.4936, 0.6067], ["O", 0.8088, 0.6066, 0.7171]]}, "structure_after_r2scan": {"lattice_angstrom": [[11.347, 0.0, 0.0], [0.0, 11.347, 0.0], [0.0, 0.0, 31.053]], "sites_fractional": [["Al", 0.0098, 0.0122, 0.4628], ["Ga", 0.2309, 0.2217, 0.4531], ["Al", 0.0166, 0.5172, 0.4541], ["Ga", 0.2563, 0.7525, 0.4609], ["Al", 0.5021, 0.9746, 0.4618], ["Ga", 0.7081, 0.2086, 0.4418], ["Al", 0.5276, 0.5202, 0.4621], ["Ga", 0.7512, 0.732, 0.4532], ["As", 0.1265, 0.3714, 0.4116], ["As", 0.3792, 0.1119, 0.4141], ["As", 0.1235, 0.875, 0.4155], ["As", 0.3787, 0.6208, 0.4154], ["As", 0.6169, 0.3771, 0.4109], ["As", 0.8791, 0.12, 0.4113], ["As", 0.6308, 0.87, 0.4117], ["As", 0.8825, 0.6234, 0.4075], ["Al", 0.9994, 0.2516, 0.3654], ["Ga", 0.2481, 0.9961, 0.3672], ["Al", 0.005, 0.7551, 0.3656], ["Ga", 0.2535, 0.4995, 0.3671], ["Al", 0.4924, 0.2455, 0.3661], ["Ga", 0.7506, 0.9965, 0.3651], ["Al", 0.498, 0.7471, 0.367], ["Ga", 0.7497, 0.4982, 0.365], ["As", 0.1246, 0.125, 0.3197], ["As", 0.3754, 0.375, 0.3197], ["As", 0.1246, 0.625, 0.3197], ["As", 0.3754, 0.875, 0.3197], ["As", 0.6246, 0.125, 0.3197], ["As", 0.8754, 0.375, 0.3197], ["As", 0.6246, 0.625, 0.3197], ["As", 0.8754, 0.875, 0.3197], ["Al", 0.0, 0.0, 0.2741], ["Ga", 0.25, 0.25, 0.2741], ["Al", 0.0, 0.5, 0.2741], ["Ga", 0.25, 0.75, 0.2741], ["Al", 0.5, 0.0, 0.2741], ["Ga", 0.75, 0.25, 0.2741], ["Al", 0.5, 0.5, 0.2741], ["Ga", 0.75, 0.75, 0.2741], ["As", 0.1246, 0.375, 0.2284], ["As", 0.3754, 0.125, 0.2284], ["As", 0.1246, 0.875, 0.2284], ["As", 0.3754, 0.625, 0.2284], ["As", 0.6246, 0.375, 0.2284], ["As", 0.8754, 0.125, 0.2284], ["As", 0.6246, 0.875, 0.2284], ["As", 0.8754, 0.625, 0.2284], ["Al", 0.0, 0.25, 0.1827], ["Ga", 0.25, 0.0, 0.1827], ["Al", 0.0, 0.75, 0.1827], ["Ga", 0.25, 0.5, 0.1827], ["Al", 0.5, 0.25, 0.1827], ["Ga", 0.75, 0.0, 0.1827], ["Al", 0.5, 0.75, 0.1827], ["Ga", 0.75, 0.5, 0.1827], ["As", 0.1246, 0.125, 0.137], ["As", 0.3754, 0.375, 0.137], ["As", 0.1246, 0.625, 0.137], ["As", 0.3754, 0.875, 0.137], ["As", 0.6246, 0.125, 0.137], ["As", 0.8754, 0.375, 0.137], ["As", 0.6246, 0.625, 0.137], ["As", 0.8754, 0.875, 0.137], ["Al", 0.9971, 0.0021, 0.0888], ["Ga", 0.2463, 0.2537, 0.0947], ["Al", 0.9958, 0.5049, 0.0902], ["Ga", 0.2472, 0.7524, 0.0886], ["Al", 0.5021, 0.9966, 0.0913], ["Ga", 0.7496, 0.2519, 0.089], ["Al", 0.4982, 0.5053, 0.0913], ["Ga", 0.7491, 0.7497, 0.0911], ["As", 0.1237, 0.3752, 0.0478], ["As", 0.3753, 0.1322, 0.0524], ["As", 0.1148, 0.8727, 0.0403], ["As", 0.3805, 0.6298, 0.0418], ["As", 0.6234, 0.385, 0.0458], ["As", 0.8768, 0.1309, 0.0396], ["As", 0.6208, 0.8665, 0.0437], ["As", 0.873, 0.6315, 0.0427], ["Al", 0.0192, 0.2539, 0.9952], ["Ga", 0.2306, 0.0336, 0.0099], ["Al", 0.9771, 0.7577, 0.9894], ["Ga", 0.2749, 0.4713, 0.0056], ["Al", 0.4881, 0.2609, 0.005], ["Ga", 0.7619, 0.9782, 0.0014], ["Al", 0.5192, 0.7329, 0.9906], ["Ga", 0.726, 0.5261, 0.9989], ["Hf", 0.7975, 0.4023, 0.7195], ["O", 0.4977, 0.0408, 0.9023], ["O", 0.5813, 0.1791, 0.9762], ["O", 0.967, 0.3946, 0.7434], ["O", 0.3814, 0.279, 0.7342], ["O", 0.2412, 0.495, 0.9461], ["Hf", 0.4715, 0.4937, 0.8403], ["O", 0.4056, 0.1607, 0.6561], ["O", 0.5579, 0.2465, 0.8869], ["Al", 0.6732, 0.6822, 0.7327], ["O", 0.1165, 0.6207, 0.4748], ["O", 0.0278, 0.1567, 0.8926], ["O", 0.8899, 0.5891, 0.6193], ["O", 0.2258, 0.5037, 0.7495], ["O", 0.9835, 0.3485, 0.9539], ["O", 0.4671, 0.1739, 0.5631], ["Al", 0.8831, 0.1277, 0.8838], ["Hf", 0.1609, 0.8451, 0.6801], ["O", 0.4581, 0.3243, 0.8091], ["O", 0.0131, 0.1602, 0.7629], ["Hf", 0.1795, 0.8522, 0.5789], ["Hf", 0.673, 0.6017, 0.902], ["O", 0.6449, 0.4578, 0.8557], ["Hf", 0.9325, 0.4607, 0.9093], ["O", 0.8731, 0.8592, 0.9677], ["O", 0.2864, 0.1658, 0.8072], ["O", 0.5312, 0.665, 0.8605], ["O", 0.6122, 0.9139, 0.8212], ["Hf", 0.9482, 0.2972, 0.8004], ["Hf", 0.437, 0.1545, 0.8552], ["Hf", 0.2729, 0.3346, 0.7851], ["O", 0.0851, 0.5225, 0.5653], ["O", 0.8264, 0.2385, 0.6971], ["Al", 0.3489, 0.4927, 0.6295], ["Hf", 0.758, 0.0022, 0.8144], ["O", 0.4321, 0.6182, 0.6174], ["Al", 0.5327, 0.9683, 0.7153], ["Al", 0.166, 0.6192, 0.9238], ["O", 0.7789, 0.4927, 0.9429], ["O", 0.7677, 0.9849, 0.6592], ["O", 0.361, 0.8962, 0.5714], ["O", 0.1024, 0.3814, 0.8121], ["O", 0.0504, 0.9205, 0.6323], ["O", 0.5655, 0.6042, 0.6999], ["O", 0.4518, 0.809, 0.9502], ["O", 0.7087, 0.4424, 0.6566], ["Al", 0.1476, 0.1628, 0.5347], ["O", 0.2444, 0.739, 0.8996], ["O", 0.3034, 0.0214, 0.9562], ["O", 0.3844, 0.8612, 0.4757], ["Hf", 0.4914, 0.7395, 0.6634], ["O", 0.2497, 0.9618, 0.6348], ["O", 0.7802, 0.7513, 0.5172], ["O", 0.3668, 0.8235, 0.7851], ["Hf", 0.8576, 0.7129, 0.8301], ["O", 0.2165, 0.4538, 0.6534], ["O", 0.6149, 0.3627, 0.7266], ["O", 0.5902, 0.0003, 0.5966], ["Hf", 0.0141, 0.2239, 0.6982], ["O", 0.5148, 0.6986, 0.5412], ["Hf", 0.2898, 0.9922, 0.784], ["O", 0.24, 0.1888, 0.5871], ["O", 0.4474, 0.4712, 0.9014], ["O", 0.621, 0.6325, 0.968], ["O", 0.1209, 0.9385, 0.8049], ["Al", 0.8932, 0.2208, 0.5764], ["Al", 0.9841, 0.4122, 0.5447], ["O", 0.701, 0.9918, 0.9461], ["O", 0.9557, 0.6358, 0.7872], ["Al", 0.4382, 0.8304, 0.5287], ["O", 0.7561, 0.1928, 0.9045], ["Hf", 0.5375, 0.2154, 0.7541], ["Hf", 0.7032, 0.2917, 0.8502], ["O", 0.4822, 0.4743, 0.5113], ["O", 0.6907, 0.6941, 0.7892], ["O", 0.9381, 0.4619, 0.4963], ["Hf", 0.613, 0.0971, 0.5407], ["Al", 0.9503, 0.6687, 0.7321], ["Al", 0.6637, 0.6546, 0.5301], ["O", 0.3069, 0.7391, 0.7003], ["O", 0.3783, 0.4217, 0.5802], ["O", 0.5512, 0.9396, 0.5159], ["O", 0.0572, 0.5996, 0.6995], ["O", 0.9524, 0.0487, 0.6932], ["Al", 0.8926, 0.8466, 0.5395], ["Al", 0.1101, 0.648, 0.5297], ["Hf", 0.2994, 0.6637, 0.7609], ["Al", 0.7904, 0.8869, 0.9189], ["O", 0.1172, 0.1159, 0.4794], ["O", 0.0038, 0.8148, 0.719], ["Al", 0.6979, 0.905, 0.6175], ["Hf", 0.9933, 0.9706, 0.7559], ["O", 0.8463, 0.1595, 0.8285], ["Hf", 0.4157, 0.0317, 0.6151], ["Al", 0.1482, 0.5258, 0.8305], ["O", 0.468, 0.9224, 0.6659], ["Al", 0.3496, 0.2773, 0.5586], ["O", 0.7657, 0.1627, 0.5548], ["O", 0.2649, 0.2581, 0.5112], ["O", 0.4402, 0.0451, 0.7517], ["O", 0.6068, 0.1191, 0.4744], ["O", 0.1836, 0.6745, 0.8121], ["Hf", 0.2975, 0.2803, 0.6772], ["Hf", 0.3659, 0.9123, 0.9125], ["Al", 0.913, 0.9894, 0.6353], ["O", 0.5836, 0.8171, 0.7262], ["Hf", 0.0522, 0.5565, 0.6327], ["O", 0.1279, 0.0187, 0.5611], ["Hf", 0.5331, 0.7671, 0.8085], ["O", 0.2428, 0.7367, 0.5293], ["O", 0.6479, 0.614, 0.4747], ["O", 0.9843, 0.7732, 0.8693], ["O", 0.811, 0.0303, 0.7542], ["Al", 0.1352, 0.081, 0.617], ["O", 0.835, 0.9054, 0.589], ["O", 0.1789, 0.959, 0.8943], ["O", 0.6583, 0.5438, 0.5716], ["O", 0.9211, 0.9473, 0.4996], ["O", 0.8812, 0.876, 0.7994], ["O", 0.3071, 0.2434, 0.8984], ["O", 0.837, 0.9798, 0.8765], ["O", 0.6243, 0.0977, 0.7133], ["O", 0.0072, 0.3951, 0.6666], ["Hf", 0.1375, 0.8207, 0.8547], ["Al", 0.5708, 0.4529, 0.683], ["Hf", 0.1781, 0.1223, 0.9175], ["O", 0.378, 0.3498, 0.9811], ["O", 0.4508, 0.6058, 0.7833], ["O", 0.1545, 0.1701, 0.6637], ["O", 0.611, 0.156, 0.8114], ["O", 0.1672, 0.3069, 0.7254], ["O", 0.3611, 0.9811, 0.846], ["Al", 0.1045, 0.4535, 0.7147], ["O", 0.1562, 0.7168, 0.6261], ["O", 0.7318, 0.7662, 0.8917], ["O", 0.1243, 0.1453, 0.9793], ["Al", 0.4861, 0.5438, 0.5618], ["O", 0.886, 0.3528, 0.8622], ["O", 0.4356, 0.4084, 0.6643], ["Al", 0.3456, 0.3837, 0.9264], ["O", 0.6328, 0.7726, 0.6317], ["O", 0.7794, 0.346, 0.7833], ["Al", 0.7815, 0.0862, 0.7029], ["O", 0.8325, 0.5792, 0.8713], ["O", 0.0233, 0.2589, 0.5456], ["O", 0.8647, 0.378, 0.582], ["O", 0.1826, 0.9635, 0.7279], ["Al", 0.6199, 0.1255, 0.9272], ["O", 0.9634, 0.1307, 0.6152], ["O", 0.0865, 0.5374, 0.8824], ["O", 0.2939, 0.467, 0.8317], ["O", 0.0267, 0.7692, 0.5501], ["O", 0.0485, 0.6578, 0.9569], ["Al", 0.7746, 0.4912, 0.6075], ["O", 0.8067, 0.6087, 0.7188]]}, "definitions": "The barrier for holes is the channel's valence edge less the insulator's, and that for electrons is the insulator's conduction edge less the channel's. By our own rule, the glass's valence edge passes over one filled level for every 20 anions, which in oxides usually puts it 0.2 to 0.7 eV under the highest, and with nitrogen can put it further. Its conduction edge passes over up to as many empty levels that are spread over fewer than ten atoms.", "run_times": ["r²SCAN and HSE06 on the channel's crystal in our DFT code (8 atoms): 41 s on 16 vCPUs (AMD EPYC).", "melt, quench and vibrations of the glass with PET-MAD, 6 runs (110 atoms): 1,183 to 3,055 s each on 4 vCPUs (AMD EPYC, Intel Xeon).", "r²SCAN relaxation of the glass in our DFT code, 6 runs (110 atoms): 103 to 421 s each on 16 vCPUs (AMD EPYC, Intel Xeon).", "levels of the glass in our DFT code, once with HSE06 and twice with dielectric-dependent PBE0, 6 runs (110 atoms): 289 to 497 s each on 16 vCPUs (AMD EPYC).", "melt and quench of the insulator on the channel with PET-MAD, 10 runs (243 atoms): 685 to 2,517 s each on 16 vCPUs (AMD EPYC, Intel Xeon).", "r²SCAN relaxation of the stack in our DFT code, 10 runs (243 atoms): 217 to 329 s each on 16 vCPUs (AMD EPYC)."]}